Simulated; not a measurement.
{"formula": "Sr2NiUO6", "space_group": "P2_1/c", "property": "relaxed structure and formation energy", "method": {"name": "r²SCAN+U (U = 2.4 eV on Ni and 1 eV on uranium)", "program": "dft", "known_error": "On oxides and halides of Ce and uranium in our tests, it missed measured formation enthalpies by 0.04 eV per atom on average."}, "notes": ["A learned potential took the relaxation's first steps, and DFT finished it. No distortion of lower symmetry was looked for, except any that an order of spins or orbitals brings, so the crystal may be unstable against one.", "The values with spin–orbit coupling rest on a further run, with no atom moved and the spins started along c. All the others leave it out.", "The hull is built from a list of measured and predicted phases of these elements, in the same method. Most of those were relaxed by a learned potential and then loosely by DFT, which in a few left the potential's cell as it was.", "The energies of the metals with a U, and of O₂, F₂ and Cl₂, each have a shift that is fitted to measured formation enthalpies.", "A label such as O1 counts that element's sites, in the structure's order.", "Our list of phases has no other structure of this formula, so none was compared.", "Uranium has no stable isotope, so this crystal is radioactive.", "The formation energy isn't corrected for spin–orbit coupling.", "In our tests on oxides of divalent Mn or Ni, the gap in r²SCAN with a U was mostly too narrow, by up to 1.8 eV.", "With spin–orbit coupling a gap in r²SCAN+U is usually too narrow, so it needn't be nearer the real one than the gap without.", "r²SCAN+U can choose the wrong magnetic order, or give one to a crystal that really has none."], "values": {"formation_energy_eV_per_atom": -2.935, "energy_above_hull_meV_per_atom": 23, "band_gap_eV": 1.98, "gap_is_direct": false, "least_direct_gap_eV": 1.99, "density_g_per_cm3": 6.92, "volume_Å3_per_atom": 13.63, "magnetic_order": "antiferromagnetic", "kind_of_order_is_decided_in_this_method": true, "net_moment_μB_per_formula_unit": 0.0, "band_gap_with_spin_orbit_eV": 1.71, "dimensions_of_bonding": 3, "is_polar": false, "nearest_neighbours_Å": {"U–O": 2.08, "Ni–O": 2.09, "Sr–O": 2.53}, "neighbours": {"Sr": "10 O at 2.53 to 3.27 Å [2 more O at 3.41 to 3.43 Å]", "Ni": "6 O at 2.09 Å [NiO₆ octahedron]", "U": "6 O at 2.08 Å [UO₆ octahedron]", "O1": "1 U at 2.08 Å, 1 Ni at 2.09 Å and 3 Sr (1 at 2.55, 1 at 2.79 and 1 at 2.85 Å)", "O2": "1 U at 2.08 Å, 1 Ni at 2.09 Å and 3 Sr (1 at 2.55, 1 at 2.77 and 1 at 2.90 Å)", "O3": "1 U at 2.08 Å, 1 Ni at 2.09 Å and 4 Sr (2 at 2.53 to 2.66 and 2 at 3.20 to 3.27 Å)"}, "shortest_distances_of_other_pairs_Å": {"Sr–Ni": 3.38, "Sr–U": 3.4}, "lowest_mixture_of_other_formulas": [{"formula": "Sr2UO5", "space_group": "P2_1/c", "share_of_atoms": 0.8, "formation_energy_eV_per_atom": -3.39, "structure_is_from": "the Materials Project"}, {"formula": "NiO", "space_group": "Fm-3m", "share_of_atoms": 0.2, "formation_energy_eV_per_atom": -1.234, "structure_is_from": "the Materials Project"}], "energy_above_that_mixture_meV_per_atom": 23}, "structure": {"cell": {"a": 5.776, "b": 5.791, "c": 9.968, "beta": 125.13}, "sites": [["Sr", "4e", 0.2412, 0.0319, 0.7482], ["Ni", "2a", 0, 0, 0], ["U", "2d", 0.5, 0, 0.5], ["O", "4e", 0.1795, 0.2144, 0.4638], ["O", "4e", 0.2472, 0.7165, 0.4616], ["O", "4e", 0.322, 0.0157, 0.2504]], "relaxed_in": "r²SCAN+U (U = 2.4 eV on Ni and 1 eV on uranium)", "before_relaxation": {"source": "a calculated one from the Materials Project", "space_group": "P2_1/c", "cell": {"a": 5.838, "b": 5.836, "c": 10.047, "beta": 125.13}, "sites": [["Sr", "4e", 0.2386, 0.0268, 0.7475], ["Ni", "2a", 0, 0, 0], ["U", "2d", 0.5, 0, 0.5], ["O", "4e", 0.185, 0.2215, 0.461], ["O", "4e", 0.2369, 0.7246, 0.4585], ["O", "4e", 0.3279, 0.0145, 0.2519]]}}, "notes_on_the_results": {"notes": ["Through its 10 O, Sr shares faces with 2 Sr, 2 Ni and 2 U, edges with 4 Sr, 2 Ni and 2 U, and corners with 8 Sr. Through its 6 O, Ni shares faces with 4 Sr, edges with 4 Sr, and corners with 6 U. Through its 6 O, U shares faces with 4 Sr, edges with 4 Sr, and corners with 6 Ni.", "The formation energy is relative to fcc Sr (ferromagnetic in r²SCAN, unlike the real metal; the moments lower that metal by about 8 meV per Sr atom), Ni's fitted energy, uranium's fitted energy and O₂'s fitted energy.", "The relaxed crystal is itself among the listed phases, one from the Materials Project, and the Materials Project or the COD lists a sample in its space group.", "Occupations of the d and f shells' natural orbitals, out of 1 for each spin, with U = 2.4 eV on Ni and 1 eV on uranium: Ni, majority 1.00 × 3, 0.99 × 2 and minority 0.99 × 3, 0.14 × 2; U, majority 0.31, 0.30, 0.27, 0.15, 0.14 × 2, 0.00 and minority 0.31, 0.27, 0.26, 0.15, 0.14 × 2, 0.00.", "The band gap is indirect, from the zone-boundary point k = (0, 0.5, 0.5) to the zone-boundary point k = (0.5, 0, 0). The least direct gap lies at the zone-boundary point k = (0, 0.5, 0.5). Here k is in the reciprocal axes of the conventional cell."]}, "run_times": {"relaxation_and_ground_state": ["r²SCAN+U single point, 5 runs (20 atoms): from 17 s (36 k-points, light settings) to 35 s (36 k-points, spin-polarised) on 4 vCPUs (AMD EPYC), summing to 2.4 min.", "r²SCAN+U single point, 10 runs (spin-polarised): from 16 s (20 atoms, 36 k-points, light settings) to 77 s (80 atoms, 8 k-points, light settings) on 16 vCPUs (AMD EPYC), summing to 6.2 min.", "r²SCAN+U relaxation (20 atoms, 36 k-points, spin-polarised, 7 steps): 94 s on 16 vCPUs (AMD EPYC).", "r²SCAN+U single point with band energies, 4 runs (20 atoms, spin-polarised): from 26 s (24 k-points, bands at 14 k-points) to 90 s (150 k-points, bands at 148 k-points) on 16 vCPUs (AMD EPYC), summing to 4.1 min.", "r²SCAN+U+SOC single point with band energies, 2 runs (20 atoms, 24 k-points): 1.7 min (bands at 14 k-points) and 10 min (with a search for the band edges over many further k-points) on 16 vCPUs (AMD EPYC).", "Together these used 6.6 vCPU-hours."]}}